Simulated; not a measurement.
{"formula": "LaMo2SbO9", "space_group": "C2/c", "property": "relaxed structure and formation energy", "method": {"name": "r²SCAN", "program": "dft", "known_error": "On oxides and halides in our tests, it missed measured formation enthalpies by 0.07 eV per atom and volumes by 1% on average. Its competing phases and elements may have used any of our builds. Put on one zero, their energies agreed within 0.13 meV per atom in nine of ten, but about one magnetic run in fifty ended in another state."}, "notes": ["A learned potential took the relaxation's first steps, and DFT finished it. No distortion of lower symmetry was looked for, except any that an order of spins or orbitals brings, so the crystal may be unstable against one.", "The values with spin–orbit coupling rest on a further run, with no atom moved. All the others leave it out.", "The hull is built from a list of measured and predicted phases of these elements, in the same method. Most of those were relaxed by a learned potential and then loosely by DFT, which in a few left the potential's cell as it was.", "In our tests the cohesive energies of 22 transition metals missed by 0.4 eV per atom on average, and a compound carries its elements' errors in proportion.", "A label such as La1 counts that element's sites, in the structure's order.", "Our list of phases has no other structure of this formula, so none was compared.", "In a wide-gap oxide of Ti, V, Nb, Ta, Mo or W, the gap in r²SCAN is typically 0 to 15% below the measured edge of absorption, by our tests."], "structure": {"cell": {"a": 13.22, "b": 14.628, "c": 11.025, "beta": 123.44}, "sites": [["La", "4e", 0, 0.1233, 0.25], ["La", "4e", 0, 0.676, 0.25], ["Mo", "8f", 0.1553, 0.1054, 0.0285], ["Mo", "8f", 0.2487, 0.1861, 0.6981], ["Sb", "8f", 0.1337, 0.4872, 0.5378], ["O", "8f", 0.0179, 0.4439, 0.5985], ["O", "8f", 0.0776, 0.0192, 0.9018], ["O", "8f", 0.0879, 0.2105, 0.9456], ["O", "8f", 0.1256, 0.2623, 0.2847], ["O", "8f", 0.1444, 0.0862, 0.1792], ["O", "8f", 0.1431, 0.1588, 0.5165], ["O", "8f", 0.1824, 0.2634, 0.7563], ["O", "8f", 0.1915, 0.4083, 0.9286], ["O", "8f", 0.202, 0.4189, 0.1944]], "relaxed_in": "r²SCAN", "before_relaxation": {"source": "a calculated one from the Materials Project", "space_group": "C2/c", "cell": {"a": 13.369, "b": 14.898, "c": 11.148, "beta": 123.29}, "sites": [["La", "4e", 0, 0.1237, 0.25], ["La", "4e", 0, 0.6767, 0.25], ["Mo", "8f", 0.1547, 0.1047, 0.0268], ["Mo", "8f", 0.2492, 0.186, 0.6961], ["Sb", "8f", 0.1336, 0.4892, 0.5385], ["O", "8f", 0.0174, 0.4421, 0.5969], ["O", "8f", 0.0792, 0.0172, 0.9016], ["O", "8f", 0.0875, 0.2091, 0.9406], ["O", "8f", 0.1223, 0.2612, 0.2793], ["O", "8f", 0.1414, 0.0877, 0.1771], ["O", "8f", 0.1483, 0.1591, 0.5121], ["O", "8f", 0.1776, 0.2619, 0.7497], ["O", "8f", 0.1899, 0.4074, 0.9259], ["O", "8f", 0.2033, 0.4192, 0.1975]]}}, "values": {"formation_energy_eV_per_atom": -2.392, "energy_above_hull_meV_per_atom": 0, "cohesive_energy_eV_per_atom": 5.72, "band_gap_eV": 3.53, "gap_is_direct": false, "least_direct_gap_eV": 3.58, "density_g_per_cm3": 4.45, "volume_Å3_per_atom": 17.11, "magnetic_order": "none", "formation_energy_with_spin_orbit_eV_per_atom": -2.389, "band_gap_with_spin_orbit_eV": 3.52, "least_direct_gap_with_spin_orbit_eV": 3.57, "dimensions_of_bonding": 3, "is_polar": false, "nearest_neighbours_Å": {"Mo–O": 1.74, "Sb–O": 1.99, "La–O": 2.45}, "neighbours": {"La1 and La2": "8 O at 2.45 to 2.53 Å", "Mo1 and Mo2": "4 O at 1.74 to 1.83 Å [MoO₄ tetrahedron, angles 102 to 114°]", "Sb": "4 O (2 at 1.99, 1 at 2.08 and 1 at 2.32 Å) [SbO₄, all to one side, with angles of 76 to 152°]", "O1": "2 Sb at 1.99 and 2.08 Å (102° apart) and 1 La at 2.52 Å", "O2, O3, O4, O5, O6 and O7": "1 Mo at 1.74 to 1.77 Å and 1 La at 2.45 to 2.53 Å", "O8": "1 Mo at 1.82 Å, 1 Sb at 2.32 Å and 1 La at 2.51 Å", "O9": "1 Mo at 1.83 Å and 1 Sb at 1.99 Å (Mo–O–Sb 166°)"}, "shortest_distances_of_other_pairs_Å": {"Sb–Sb": 3.17, "Mo–Sb": 3.68, "La–Sb": 3.83, "La–Mo": 3.94, "Mo–Mo": 3.97}, "lowest_mixture_of_other_formulas": [{"formula": "La2Mo3O12", "space_group": "C2/c", "share_of_atoms": 0.654, "formation_energy_eV_per_atom": -2.736, "structure_is_from": "the Materials Project"}, {"formula": "MoSb2O6", "space_group": "P-1", "share_of_atoms": 0.346, "formation_energy_eV_per_atom": -1.727, "structure_is_from": "the Materials Project"}], "energy_above_that_mixture_meV_per_atom": -5}, "notes_on_the_results": {"notes": ["Through its 8 O, La1 shares corners with 8 Mo. Through its 8 O, La2 shares edges with 2 Sb, and corners with 6 Mo and 2 Sb. Through its 4 O, Mo1 shares corners with 4 La and 1 Sb. Through its 4 O, Mo2 shares corners with 3 La and 1 Sb. Through its 4 O, Sb shares edges with 1 La and 1 Sb, and corners with 1 La and 2 Mo.", "The formation energy is relative to double hcp La, bcc Mo, rhombohedral Sb and O₂ molecules.", "The relaxed crystal is itself among the listed phases, one from the Materials Project, and the Materials Project or the COD lists a sample in its space group.", "No moments survive from a start with parallel spins.", "The band gap is indirect, from Γ to a point near k = (0.4, 0, 0.15). At their nearest, the two edges' k-points lie 0.30 Å⁻¹ apart. The least direct gap lies at a point near k = (0.32, 0, 0.13). Here k is in the reciprocal axes of the conventional cell."]}, "run_times": {"relaxation_and_ground_state": ["The learned potential PET-MAD, first guess at the structure, which DFT may not use (52 atoms): 14 s on 4 vCPUs (Intel Xeon).", "r²SCAN single point, 3 runs (52 atoms): from 23 s (2×2×2 k-mesh) to 3.9 min (12 k-points, spin-polarised) on 4 vCPUs, summing to 5.0 min.", "r²SCAN relaxation (52 atoms, 12 k-points, 7 steps): 70 s on 4 vCPUs (Intel Xeon 6975P-C).", "r²SCAN single point with band energies (52 atoms, 12 k-points, bands at 59 k-points): 4 s on one H100 GPU.", "r²SCAN single point with band energies (52 atoms, 12 k-points, bands at 16 k-points): 24 s on 16 vCPUs (AMD EPYC).", "r²SCAN+SOC single point with band energies (52 atoms, 2×2×2 k-mesh, bands at 12 k-points): 5 s on one H100 GPU.", "Together these used 32 vCPU-minutes and 9 s of an H100."]}}